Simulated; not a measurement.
{"material": "amorphous Dy₂Zr₂O₇ on monolayer MoS₂", "family": "amorphous insulators on monolayer channels", "design": {"channel": "MoS2", "host": "Zr", "guest": "Dy", "share": 0.5, "nitrogen": 0}, "what": "one periodic stack of amorphous Dy₂Zr₂O₇ and monolayer MoS₂, with two interfaces", "formula": "Dy20Mo12Zr20H8O74S24", "method": "A stack is periodic, with one perfect trigonal prismatic sheet of 12 formula units between the two faces of a film of the insulator. The film was melted and quenched alone by the learned potential PET-MAD, with every mass set to 25 u, and four hydrogens on each face, which extra anions balance (two H₂O in an oxide). Restraints kept it within 21 Å, the anions apart, and each hydrogen on an anion near its face. That potential, with D3's dispersion, laid the sheet on the film and set the stack's height. Then r²SCAN+rVV10 relaxed its atoms for up to about eight steps at Γ, and r²SCAN at one other k-point lined up the sheet and the film's middle by the potentials at their atoms. The insulator's edges are medians over 6 cells of the glass alone, which PET-MAD quenched and r²SCAN relaxed. They are from PBE0 with 1/ε∞ of exact exchange, in one snapshot of PET-MAD's zero-point and 300 K vibrations. The sheet is cut from the 2H crystal, as r²SCAN+rVV10 relaxes that. Its edges are the free sheet's in HSE06, each moved as spin–orbit coupling moves r²SCAN's. The code is our DFT code, but for the crystal, the spin–orbit shifts and the glass's ε∞, which are VASP's.", "check_against_measurements": {"summary": "This method failed its check, against 20 barriers for holes by photoemission on MoS₂ and WS₂ of one or more layers. A change of insulator was 1.31 eV off (root mean square), where 0.5 was allowed and predicting no change gives 1.28. The values were 1.0 eV off, and the worst, one each of TiO₂ and ZnO, 2.5 eV. Three changes of channel on silica were 0.95 eV off, against 0.57. Six conduction edges by internal photoemission were from 0.4 eV too low to 1.4 eV too high. These figures are from before hydrogen was tethered to the anions in the melt. The channel's gap, which the barrier for electrons subtracts, is unchecked, as are the density, the permittivity and the bonds.", "properties": {}}, "known_limit": "Where our DFT code holds a lanthanide's 4f shell in the core, it uses pslibrary's PAW files with an added f projector. That projector was set by agreement with VASP, so a repeat in VASP isn't wholly independent.", "caveats": ["The barriers rest on the dipoles of the film's faces, which the potential and the assumed amount of hydrogen set, and the standard errors leave that out. The potential feels no long-range field, and nothing keeps a film unpolarised. So a stack's barriers are for the film's middle, between faces whose own can differ by 2 eV. An insulator that is grown on a sheet may meet it quite differently, and its screening of the sheet's gap isn't included.", "A stack has a gap if r²SCAN gives it over 0.3 eV at its one k-point. The others are averaged in, and the mean is unsound if they are the majority.", "The learned potential treated Dy as Y. DFT has Dy with its 4f shell in the core, so the edges leave out any 4f levels.", "By our own rule, a cell is partly crystallised if its cations' strongest Bragg peak is over half a perfect crystal's. Glassy ones have 0.15 to 0.4 of it, and some lie between.", "The hybrid's gaps of these glasses can miss those of real films by about 2 eV either way. Silica's is 9.9 eV against a measured 8.9 (Afanas'ev and Stesmans, 2000).", "The quick quench leaves defects in some films, such as molecules of water, or silicon with under four anions."], "against_photoemission": "This very pair wasn't compared. In the check's ZrO₂ on monolayer MoS₂, the barrier for holes is 1.51 eV below one group's measured value. In the check's ZrO₂ on multilayer MoS₂, the barrier for holes is 0.23 eV above one group's measured value. Those two groups' measurements conflict by about 1.7 eV, once the calculated change with thickness is allowed for. This design may miss by another amount.", "this_stack": {"electron_barrier_ev": 2.738, "hole_barrier_ev": 0.95, "r2scan_gap_at_one_k_point_ev": 1.874}, "mean_of_all_stacks": {"electron_barrier_ev": 2.941, "hole_barrier_ev": 0.747, "percent_with_a_gap": 100.0}, "partly_crystallised": false, "strongest_bragg_peak_of_the_cations": 0.259, "closest_pair_across_without_hydrogen": {"atoms": "S–O", "angstrom": 3.06}, "hydrogens_on_no_anion": 0, "oxygens_with_two_or_more_hydrogens": 0, "quench_ps": 14.4, "structure_from_learned_potential": {"lattice_angstrom": [[11.0, 0.0, 0.0], [-5.5, 9.526, 0.0], [0.0, 0.0, 24.241]], "sites_fractional": [["Mo", 0.186, 0.6788, 0.0597], ["S", 0.8522, 0.3437, 0.9967], ["S", 0.8532, 0.3478, 0.1253], ["Mo", 0.3512, 0.0119, 0.0604], ["S", 0.0202, 0.6775, 0.9944], ["S", 0.0213, 0.6809, 0.1224], ["Mo", 0.1853, 0.1786, 0.0603], ["S", 0.8514, 0.8458, 0.9954], ["S", 0.8551, 0.8431, 0.121], ["Mo", 0.3512, 0.5119, 0.0612], ["S", 0.0186, 0.1794, 0.9965], ["S", 0.019, 0.1778, 0.1253], ["Mo", 0.5175, 0.8451, 0.0614], ["S", 0.1849, 0.5101, 0.9967], ["S", 0.1846, 0.513, 0.1252], ["Mo", 0.518, 0.3459, 0.0608], ["S", 0.188, 0.0146, 0.9951], ["S", 0.1842, 0.0118, 0.1235], ["Mo", 0.6837, 0.6777, 0.0595], ["S", 0.3519, 0.3462, 0.9967], ["S", 0.3511, 0.3452, 0.1251], ["Mo", 0.8523, 0.0127, 0.0603], ["S", 0.516, 0.6787, 0.9968], ["S", 0.5196, 0.6789, 0.1253], ["Mo", 0.6855, 0.179, 0.0615], ["S", 0.3533, 0.8461, 0.9964], ["S", 0.35, 0.8457, 0.1249], ["Mo", 0.8539, 0.5128, 0.0597], ["S", 0.5192, 0.1787, 0.9972], ["S", 0.5174, 0.18, 0.1246], ["Mo", 0.0222, 0.8457, 0.058], ["S", 0.6849, 0.5116, 0.9962], ["S", 0.6872, 0.5139, 0.1241], ["Mo", 0.0188, 0.345, 0.0613], ["S", 0.6839, 0.0118, 0.9972], ["S", 0.6852, 0.0112, 0.1256], ["O", 0.5402, 0.9357, 0.7668], ["Dy", 0.7722, 0.1168, 0.5093], ["O", 0.7884, 0.4978, 0.3275], ["O", 0.5309, 0.0765, 0.2475], ["O", 0.6552, 0.135, 0.694], ["O", 0.0162, 0.8886, 0.4924], ["Zr", 0.4861, 0.0934, 0.7516], ["Zr", 0.8915, 0.0196, 0.6213], ["O", 0.1684, 0.7575, 0.3305], ["O", 0.2417, 0.228, 0.464], ["Zr", 0.3022, 0.9215, 0.2771], ["O", 0.3091, 0.3869, 0.7855], ["Dy", 0.8342, 0.6411, 0.6481], ["O", 0.7713, 0.4199, 0.6299], ["O", 0.5419, 0.0013, 0.5032], ["O", 0.2411, 0.019, 0.5711], ["Dy", 0.992, 0.5229, 0.2952], ["Zr", 0.7379, 0.4137, 0.8096], ["Zr", 0.3808, 0.7321, 0.7604], ["Zr", 0.1712, 0.3562, 0.5664], ["O", 0.8037, 0.9394, 0.8009], ["O", 0.5166, 0.2095, 0.581], ["Zr", 0.6964, 0.4173, 0.5532], ["O", 0.0731, 0.013, 0.3898], ["O", 0.5459, 0.8768, 0.3643], ["O", 0.2143, 0.2261, 0.3098], ["O", 0.3944, 0.06, 0.3385], ["Dy", 0.7065, 0.8008, 0.3832], ["Zr", 0.8616, 0.2249, 0.3595], ["O", 0.1214, 0.2021, 0.6301], ["Dy", 0.3984, 0.447, 0.3024], ["O", 0.6887, 0.1853, 0.805], ["O", 0.8335, 0.2963, 0.2868], ["Dy", 0.763, 0.7556, 0.5187], ["O", 0.2929, 0.9635, 0.7783], ["O", 0.5398, 0.3012, 0.7605], ["O", 0.5827, 0.6909, 0.3006], ["O", 0.3191, 0.0379, 0.4479], ["O", 0.3123, 0.5503, 0.598], ["O", 0.6987, 0.5696, 0.7921], ["Dy", 0.3012, 0.1783, 0.38], ["O", 0.7517, 0.9003, 0.6941], ["O", 0.3313, 0.3043, 0.5643], ["O", 0.9548, 0.6107, 0.4347], ["Dy", 0.617, 0.9005, 0.2742], ["O", 0.872, 0.7931, 0.3376], ["Dy", 0.7514, 0.6427, 0.2703], ["O", 0.9402, 0.7753, 0.7322], ["O", 0.2121, 0.4634, 0.4946], ["Dy", 0.6123, 0.2874, 0.2997], ["O", 0.7222, 0.898, 0.5762], ["Zr", 0.7728, 0.0683, 0.7539], ["O", 0.5186, 0.6784, 0.5164], ["O", 0.8004, 0.9374, 0.4595], ["O", 0.3741, 0.3448, 0.6839], ["Zr", 0.3003, 0.1749, 0.6348], ["Dy", 0.4301, 0.4867, 0.4653], ["O", 0.9817, 0.1384, 0.5417], ["O", 0.0994, 0.4509, 0.6989], ["O", 0.8823, 0.6294, 0.5503], ["O", 0.019, 0.4318, 0.3729], ["O", 0.5348, 0.6676, 0.7888], ["Zr", 0.3674, 0.1701, 0.5122], ["O", 0.3887, 0.7976, 0.2657], ["O", 0.9108, 0.1617, 0.687], ["O", 0.9483, 0.6546, 0.2368], ["Zr", 0.0347, 0.4514, 0.7845], ["O", 0.1587, 0.0624, 0.7003], ["Zr", 0.7634, 0.7732, 0.7562], ["O", 0.2371, 0.5826, 0.8089], ["Dy", 0.3845, 0.768, 0.5174], ["O", 0.2234, 0.5231, 0.2813], ["O", 0.9298, 0.4942, 0.839], ["O", 0.5624, 0.4298, 0.2557], ["O", 0.8589, 0.4138, 0.735], ["O", 0.9771, 0.2479, 0.7853], ["O", 0.5076, 0.3596, 0.3665], ["O", 0.801, 0.3543, 0.4996], ["O", 0.3835, 0.5345, 0.3855], ["O", 0.1445, 0.9397, 0.2514], ["O", 0.0354, 0.4237, 0.5994], ["O", 0.94, 0.2145, 0.4411], ["Dy", 0.0242, 0.466, 0.4628], ["O", 0.3882, 0.0536, 0.674], ["Zr", 0.2055, 0.6253, 0.6414], ["Zr", 0.0172, 0.0727, 0.4612], ["O", 0.5455, 0.3548, 0.487], ["Zr", 0.1509, 0.8798, 0.7163], ["O", 0.627, 0.3318, 0.8777], ["O", 0.8271, 0.0356, 0.3316], ["O", 0.9353, 0.864, 0.6083], ["O", 0.4425, 0.847, 0.6104], ["O", 0.8128, 0.8893, 0.2385], ["O", 0.2328, 0.7429, 0.715], ["O", 0.7599, 0.1596, 0.5981], ["O", 0.075, 0.7388, 0.6435], ["Zr", 0.5479, 0.0571, 0.6193], ["Dy", 0.0107, 0.0058, 0.2981], ["Dy", 0.3283, 0.6847, 0.3544], ["O", 0.2952, 0.7745, 0.4337], ["O", 0.648, 0.5721, 0.5831], ["Zr", 0.5007, 0.4617, 0.7456], ["Zr", 0.0746, 0.8082, 0.5612], ["O", 0.6758, 0.6277, 0.4408], ["O", 0.6421, 0.6202, 0.6928], ["Dy", 0.5415, 0.6905, 0.621], ["Dy", 0.4893, 0.0077, 0.414], ["Dy", 0.1385, 0.2593, 0.7202], ["O", 0.1801, 0.7029, 0.5543], ["Zr", 0.8794, 0.3286, 0.6599], ["O", 0.6837, 0.2135, 0.3881], ["O", 0.3963, 0.6443, 0.6935], ["Dy", 0.0983, 0.816, 0.4099], ["Dy", 0.7249, 0.4638, 0.4151], ["H", 0.0199, 0.7544, 0.2343], ["H", 0.8327, 0.9036, 0.1995], ["H", 0.2711, 0.598, 0.2543], ["H", 0.5491, 0.0926, 0.2084], ["H", 0.2901, 0.4532, 0.8056], ["H", 0.6283, 0.3688, 0.9136], ["H", 0.6695, 0.1552, 0.843], ["H", 0.5422, 0.6601, 0.8281]]}, "structure_after_r2scan": {"lattice_angstrom": [[11.0, 0.0, 0.0], [-5.5, 9.526, 0.0], [0.0, 0.0, 24.241]], "sites_fractional": [["Mo", 0.2228, 0.6827, 0.0567], ["S", 0.8891, 0.3497, 0.9926], ["S", 0.8898, 0.351, 0.1219], ["Mo", 0.3893, 0.0164, 0.057], ["S", 0.0564, 0.6823, 0.9919], ["S", 0.0576, 0.6837, 0.1208], ["Mo", 0.2225, 0.1828, 0.0571], ["S", 0.8891, 0.8496, 0.9924], ["S", 0.8915, 0.8492, 0.1202], ["Mo", 0.389, 0.5161, 0.0576], ["S", 0.0556, 0.1831, 0.9928], ["S", 0.0559, 0.1827, 0.1218], ["Mo", 0.556, 0.8498, 0.0574], ["S", 0.2225, 0.5153, 0.9927], ["S", 0.2223, 0.5165, 0.1218], ["Mo", 0.5559, 0.3503, 0.0575], ["S", 0.2237, 0.0171, 0.9922], ["S", 0.2227, 0.016, 0.1213], ["Mo", 0.7224, 0.6828, 0.0572], ["S", 0.3894, 0.35, 0.9929], ["S", 0.3886, 0.3491, 0.122], ["Mo", 0.8894, 0.0166, 0.0571], ["S", 0.5554, 0.6829, 0.993], ["S", 0.5561, 0.683, 0.1222], ["Mo", 0.7231, 0.1836, 0.0575], ["S", 0.39, 0.8499, 0.9926], ["S", 0.3886, 0.8495, 0.1216], ["Mo", 0.8898, 0.5169, 0.057], ["S", 0.5562, 0.1831, 0.9932], ["S", 0.5558, 0.1836, 0.1213], ["Mo", 0.0575, 0.8496, 0.0563], ["S", 0.7226, 0.5169, 0.9929], ["S", 0.7233, 0.517, 0.1219], ["Mo", 0.0557, 0.3496, 0.0574], ["S", 0.7224, 0.0167, 0.993], ["S", 0.7225, 0.0165, 0.1221], ["O", 0.5458, 0.9401, 0.7677], ["Dy", 0.7617, 0.1231, 0.5092], ["O", 0.7792, 0.5004, 0.3308], ["O", 0.5216, 0.0775, 0.2495], ["O", 0.6439, 0.1323, 0.6909], ["O", 0.9964, 0.8865, 0.4898], ["Zr", 0.4878, 0.0937, 0.7471], ["Zr", 0.8752, 0.0156, 0.6223], ["O", 0.1594, 0.7574, 0.3341], ["O", 0.2298, 0.227, 0.4658], ["Zr", 0.2935, 0.921, 0.2809], ["O", 0.3, 0.3856, 0.7868], ["Dy", 0.8231, 0.642, 0.6471], ["O", 0.7624, 0.4206, 0.6297], ["O", 0.5258, 0.0074, 0.5124], ["O", 0.2254, 0.0147, 0.5712], ["Dy", 0.9851, 0.524, 0.3008], ["Zr", 0.7359, 0.4159, 0.8062], ["Zr", 0.3617, 0.7469, 0.765], ["Zr", 0.1579, 0.3502, 0.5686], ["O", 0.8054, 0.9402, 0.8016], ["O", 0.5017, 0.2107, 0.5834], ["Zr", 0.6789, 0.4168, 0.5551], ["O", 0.0593, 0.0275, 0.3897], ["O", 0.5422, 0.881, 0.3648], ["O", 0.2105, 0.2279, 0.3092], ["O", 0.3864, 0.0598, 0.3417], ["Dy", 0.6977, 0.804, 0.3861], ["Zr", 0.8521, 0.2284, 0.3642], ["O", 0.1076, 0.1888, 0.6325], ["Dy", 0.3933, 0.4476, 0.3045], ["O", 0.6851, 0.1889, 0.8031], ["O", 0.8246, 0.2991, 0.2908], ["Dy", 0.7448, 0.7548, 0.5208], ["O", 0.301, 0.9265, 0.772], ["O", 0.5305, 0.2979, 0.7592], ["O", 0.5817, 0.6953, 0.3038], ["O", 0.303, 0.0342, 0.4492], ["O", 0.2978, 0.5451, 0.6013], ["O", 0.6863, 0.567, 0.7935], ["Dy", 0.2917, 0.1777, 0.3819], ["O", 0.7444, 0.8978, 0.6957], ["O", 0.3171, 0.3, 0.5663], ["O", 0.935, 0.614, 0.4354], ["Dy", 0.6115, 0.903, 0.2774], ["O", 0.8757, 0.7973, 0.3435], ["Dy", 0.7474, 0.6427, 0.2745], ["O", 0.9298, 0.7719, 0.7287], ["O", 0.2007, 0.4602, 0.4978], ["Dy", 0.6049, 0.2876, 0.3024], ["O", 0.6999, 0.8923, 0.5798], ["Zr", 0.7685, 0.0663, 0.7562], ["O", 0.5041, 0.6719, 0.5197], ["O", 0.783, 0.9385, 0.4624], ["O", 0.3613, 0.3444, 0.6841], ["Zr", 0.2898, 0.1699, 0.6366], ["Dy", 0.4155, 0.4838, 0.4672], ["O", 0.9669, 0.1382, 0.5437], ["O", 0.0916, 0.4328, 0.6975], ["O", 0.8635, 0.6283, 0.5507], ["O", 0.0032, 0.4346, 0.3799], ["O", 0.5208, 0.6712, 0.7859], ["Zr", 0.353, 0.1658, 0.5136], ["O", 0.3811, 0.7979, 0.2681], ["O", 0.8996, 0.1579, 0.6879], ["O", 0.9406, 0.6519, 0.2378], ["Zr", 0.0387, 0.4664, 0.7814], ["O", 0.1592, 0.0585, 0.7065], ["Zr", 0.7525, 0.7701, 0.7567], ["O", 0.2375, 0.5822, 0.8127], ["Dy", 0.3666, 0.7587, 0.5202], ["O", 0.2103, 0.5209, 0.2844], ["O", 0.9283, 0.5046, 0.8354], ["O", 0.5603, 0.4336, 0.2571], ["O", 0.8513, 0.4152, 0.733], ["O", 0.9718, 0.2578, 0.7857], ["O", 0.4972, 0.3592, 0.3665], ["O", 0.7884, 0.3581, 0.5006], ["O", 0.3742, 0.5312, 0.3864], ["O", 0.1358, 0.94, 0.2553], ["O", 0.0212, 0.4213, 0.5995], ["O", 0.9294, 0.2118, 0.4431], ["Dy", 0.0163, 0.4897, 0.473], ["O", 0.3763, 0.043, 0.6715], ["Zr", 0.1884, 0.611, 0.6477], ["Zr", 0.0053, 0.078, 0.4633], ["O", 0.5302, 0.3525, 0.4878], ["Zr", 0.1406, 0.8665, 0.713], ["O", 0.6263, 0.3245, 0.876], ["O", 0.819, 0.0386, 0.3325], ["O", 0.9197, 0.8604, 0.6068], ["O", 0.4126, 0.8381, 0.6094], ["O", 0.8066, 0.8858, 0.2397], ["O", 0.1694, 0.6892, 0.7263], ["O", 0.7493, 0.1571, 0.5976], ["O", 0.0799, 0.7421, 0.6393], ["Zr", 0.5315, 0.0485, 0.613], ["Dy", 0.0049, 0.017, 0.2992], ["Dy", 0.3247, 0.6864, 0.3566], ["O", 0.3139, 0.778, 0.4349], ["O", 0.6323, 0.5691, 0.5858], ["Zr", 0.4885, 0.4577, 0.7462], ["Zr", 0.0597, 0.8053, 0.5556], ["O", 0.6628, 0.6278, 0.442], ["O", 0.6283, 0.6173, 0.6934], ["Dy", 0.5249, 0.687, 0.6233], ["Dy", 0.4734, 0.0016, 0.4182], ["Dy", 0.1262, 0.2499, 0.723], ["O", 0.1435, 0.6884, 0.5341], ["Zr", 0.8635, 0.3208, 0.6594], ["O", 0.672, 0.2122, 0.392], ["O", 0.3785, 0.667, 0.6946], ["Dy", 0.052, 0.8142, 0.4021], ["Dy", 0.7104, 0.4586, 0.4183], ["H", 0.0112, 0.7518, 0.2353], ["H", 0.8323, 0.8942, 0.2012], ["H", 0.2564, 0.5942, 0.2566], ["H", 0.5399, 0.0973, 0.2106], ["H", 0.2823, 0.4548, 0.8058], ["H", 0.6143, 0.3766, 0.905], ["H", 0.6602, 0.1604, 0.8412], ["H", 0.5208, 0.6591, 0.8253]]}, "definitions": "The barrier for holes is the channel's valence edge less the insulator's, and that for electrons is the insulator's conduction edge less the channel's. By our own rule, the glass's valence edge passes over one filled level for every 20 anions, which in oxides usually puts it 0.2 to 0.7 eV under the highest, and with nitrogen can put it further. Its conduction edge passes over up to as many empty levels that are spread over fewer than ten atoms.", "run_times": ["r²SCAN and HSE06 on the channel in our DFT code, 2 runs (3 to 12 atoms): 8 to 30 s each on 16 vCPUs (AMD EPYC, Intel Xeon).", "melt, quench and vibrations of the glass with PET-MAD, 6 runs (99 atoms): 1,645 to 2,192 s each on 4 vCPUs (AMD EPYC).", "r²SCAN relaxation of the glass in our DFT code, 6 runs (99 atoms): 100 to 491 s each on 16 vCPUs (AMD EPYC, Intel Xeon).", "levels of the glass in our DFT code, once with HSE06 and twice with dielectric-dependent PBE0, 6 runs (99 atoms): 226 to 477 s each on 16 vCPUs (AMD EPYC, Intel Xeon).", "melt and quench of the film with PET-MAD, 16 runs (122 atoms): 630 to 2,782 s each on 4 vCPUs (AMD EPYC, Intel Xeon).", "relaxation of the sheet on the film with PET-MAD and D3, 16 runs (158 atoms): 476 to 1,164 s each on 4 vCPUs (AMD EPYC).", "r²SCAN+rVV10 relaxation of the stack in our DFT code, 16 runs (158 atoms): 69 to 206 s each on 16 vCPUs (AMD EPYC, Intel Xeon)."]}